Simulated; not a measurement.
{"formula": "SrMgAl2", "space_group": "Cmcm", "property": "Bader charges", "method": {"name": "r²SCAN, with Bader's analysis of the density", "program": "our DFT code", "known_error": "In our tests on over 100 crystals, our DFT code's and VASP's mean charges of an element differed by 0.01 e in the median, and by about 0.3 e at most, in perchlorates, where our DFT code's match a calculation with all the electrons."}, "notes": ["A Bader charge is not an oxidation state: in a salt it's usually smaller, and in an alloy it also counts how the atoms share the space.", "Our own script averages the atoms' charges, and gives any maximum of the density on a bond between two like atoms of a non-metal or metalloid to those atoms.", "Electrons between the atoms, as in an electride, count as an atom's unless the density has a maximum there."], "values": {"mean_charges_e": {"Sr": 1.25, "Mg": 1.28, "Al": -1.27}, "mean_basin_volumes_Å3": {"Sr": 20.6, "Mg": 9.8, "Al": 34.8}}, "structure": {"cell": {"a": 5.019, "b": 11.276, "c": 7.071}, "sites": [["Sr", "4c", 0, 0.1006, 0.25], ["Mg", "4c", 0, 0.7964, 0.25], ["Al", "8f", 0, 0.3885, 0.0622]], "relaxed_in": "r²SCAN", "starting_structure": "a calculated one from the Alexandria database"}, "ground_state": {"method": "r²SCAN", "program": "our DFT code", "energy_above_hull_meV_per_atom": 74, "magnetic_order": "none"}, "run_times": {"this_property": ["Our DFT code, r²SCAN single point with Bader charges (8 atoms, 480 k-points): 18 s on 4 vCPUs (AMD EPYC)."]}}